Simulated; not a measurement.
{"formula": "CrBr2Cl", "space_group": "C2/m", "property": "band gap and magnetic moments under pressure", "method": {"name": "r²SCAN+U+rVV10 (U = 1 eV on Cr), from cells of slightly less and more volume with the shape and atoms relaxed, at 0 K", "program": "dft", "known_error": "In our tests of r²SCAN on nine mostly stiff crystals without moments, the gap's dE/d ln V was on average 1.0 eV from the measured one and its dE/dP 7 meV per GPa, though a soft crystal's error per GPa can be many times that, and those tests say nothing of a magnet's slopes."}, "notes": ["Its molecules, chains or layers are only weakly bound to one another, so the modulus, and any slope per GPa, is rough.", "The remaining notes are on the crystal's structure and ground state.", "In our tests on five chlorides and bromides, the gap in r²SCAN with a U was up to 1.5 eV too narrow.", "r²SCAN+U+rVV10 can choose the wrong magnetic order, or give one to a crystal that really has none."], "caution": "Some of these results are doubtful; see the notes after them.", "structure": {"cell": {"a": 6.301, "b": 10.645, "c": 6.412, "beta": 108.33}, "sites": [["Cr", "4g", 0, 0.163, 0], ["Br", "8j", 0.2506, 0.1742, 0.7646], ["Cl", "4i", 0.2098, 0, 0.2208]], "relaxed_in": "r²SCAN+U+rVV10 (U = 1 eV on Cr)", "starting_structure": "a calculated one from the Open Quantum Materials Database"}, "values": {"gap_slope_with_pressure_meV_per_GPa": -71.9, "gap_slope_with_log_volume_eV": 1.33, "least_direct_gap_slope_with_log_volume_eV": 0.82, "log_moment_slope_with_log_volume": 0.1, "hydrostatic_bulk_modulus_GPa": 18.5}, "ground_state": {"method": "r²SCAN+U+rVV10", "program": "dft", "energy_above_hull_meV_per_atom": 5, "band_gap_eV": 2.02, "magnetic_order": "ferromagnetic", "kind_of_order_is_decided_in_this_method": false}, "notes_on_the_results": {"notes": ["With 2% less and more volume (steps of 0.02 in ln V), and the shape and atoms relaxed, in the same magnetic order, the pressure changes by +0.40 and −0.34 GPa, which is a bulk modulus of 18.5 GPa. Each 1% of volume changes a by 0.20%, b by 0.17% and c by 0.56%, and the angles too.", "The r²SCAN+U+rVV10 gap changes by −27 meV when squeezed and by +26 meV when stretched, so dE/d ln V is 1.33 eV and dE/dP is −71.9 meV per GPa.", "The least direct gap changes by −17 meV when squeezed and by +16 meV when stretched, so its dE/d ln V is 0.82 eV and its dE/dP is −44.4 meV per GPa.", "The integral of the spin density's size, which is 0.87 μB per atom, changes by −0.20% when squeezed and by +0.20% when stretched, so d ln m/d ln V is 0.10. The net moment doesn't change.", "A slope of under 1 eV in the volume is within the method's error, so even its sign is unsure.", "The remaining notes are on the crystal's structure and ground state.", "The magnetic order is undecided, since the lowest states are too close to rank with confidence.", "The gap depends on the order: in r²SCAN+U+rVV10 and on the same k-points, another state, with opposed spins and no net moment, has a gap that is 0.21 eV wider."]}, "run_times": {"this_property": ["r²SCAN+U+rVV10 relaxation in a fixed cell, 9 runs (8 atoms, 192 k-points, spin-polarised): from 9 s (4 steps) to 37 s (1 step) on 16 vCPUs, summing to 3.1 min.", "r²SCAN+U+rVV10 single point with band energies, 3 runs (8 atoms, 192 k-points, spin-polarised): from 10 s (bands at 63 k-points) to 23 s (bands at 62 k-points) on 16 vCPUs (Intel Xeon), summing to 49 s.", "Together these used 63 vCPU-minutes."]}}